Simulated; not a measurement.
{"property": "capture of carriers at a defect's level", "host": "Hf₀.₅Zr₀.₅O₂ in hafnia's polar orthorhombic form, with Hf and Zr in alternate (001) planes", "formula": "HfZrO4", "space_group": "Pc", "defect": "Ga on a site of Hf next to Sc on a site of Hf", "symbol": "Ga_Hf–Sc_Hf", "level": "(+1/0)", "method": "Every value is calculated by DFT, and not measured, in our plane-wave PAW DFT code. Each is under its method's name: the screened hybrid HSE06; DD-r²SCAN, which is r²SCAN with a share of 1/ε∞ = 0.205 of unscreened exact exchange; the middle-range hybrid HISS; or plain r²SCAN, whose gap is too narrow. The cell has 144 sites, on r²SCAN's lattice, with one mean-value k-point and smooth cutoffs centred on 510 eV (HSE06 and HISS) and 540 eV (DD-r²SCAN and r²SCAN). Each charge's start came from a search of many sites, shapes and spins in r²SCAN and HSE06, on an earlier build. HSE06 relaxed those starts. To find two states that a downhill path joins, one charge's structure is then given the other charge and relaxed. Each method relaxed both states at those spins, and followed each along the line through the minima, with closed shells kept unpolarised. Lower electronic states were searched for at both minima's structures, and not at the other points. The points take a looser SCF tolerance than the default, which moved a test's energy by under 0.2 meV. Where the carrier leaves its orbital on the defect, the difference of the two curves is extended as a straight line. Levels have Kumagai and Oba's correction (Phys. Rev. B 89, 195205), and count from that method's own band edges. The ions beyond the cell are added, as a second vibration that a point charge displaces, to the relaxation energies, Huang–Rhys factors, light, barriers and cross-sections. Cross-sections follow Alkauskas, Yan and Van de Walle (Phys. Rev. B 90, 075202), on each method's anharmonic curves. All take HSE06's electron–phonon coupling with the bands within 26 meV of the edge, uncorrected for the cell's charge, and a point charge's Sommerfeld factor at HSE06's harmonic mean mass. That analysis is by our own code. There is no spin–orbit coupling, dispersion term, vibrational entropy or narrowing of the gap by vibrations.", "lab_check": {"result": "This kind missed most of the marks that were set before it was compared with measurements. Only its levels passed. The figures are HSE06's, mostly for Si, Ge and GaN, and no gate oxide or silicon nitride was checked.", "levels": "Passed in HSE06 and DD-r²SCAN, and missed in the other two. 55 of 57 were found, and missed by 0.13 eV on average (10% of the gap), and by up to 0.67. DD-r²SCAN's missed by 0.13, HISS's by 0.18 and r²SCAN's by 0.28. Differences within a host missed by 0.14 eV, which is 90% of their mean size, though those over 0.2 eV had the right sign in 93% of pairs. The only three in oxides (Ga₂O₃ and ZnO) were all about 0.4 eV too shallow (34 to 71% of their depth). HSE06's gaps of GaN and AlN are 8% too narrow, and the other hybrids' 5 to 16% too wide. Oxides' gaps may be further off.", "relaxation_energies": "Missed. 20 were too large by 0.17 eV on average (53% of the measured mean), as an offset and not a factor, and the other hybrids' were larger still. In GaN about 0.07 eV of that comes from how the measured ones are defined. Changes within a host were good to 28%, and those over 0.1 eV had the right sign in 96% of pairs. Ten phonon energies were 37% too low, largely as they leave out the ions beyond the cell.", "light": "Missed. All 16 energies were too low, by 0.45 eV on average (17%; DD-r²SCAN's missed by 12% and HISS's by 11%) and by up to 1.3 in ZnO, though changes over 0.2 eV within a host all had the right sign. Ten widths in GaN were within 11% on average, but their order was unreliable.", "cross_sections": "Missed badly. 30 of 44 got a value. The 16 that release under three times their relaxation energy were off by a median factor of 10, and by up to 10⁵. The other 14 were off by a median factor of about 6,000, and by up to 10¹⁰ or more, nearly all too low, as were all 7 at attractive centres.", "barriers": "Missed. The cross-sections' own had a value for only 11, which missed by 0.02 eV on average, or as much as their size. Of the 16 classical barriers on the curves, 8 were under 0.1 eV, and the rest were 0.12 to 2.3 eV. So a high barrier or a small cross-section here doesn't show that the real capture is slow."}, "known_error": "A random sample, of 69 levels of 25 defects, was repeated in HSE06 in a cell about twice as large, at one k-point. In gaps over 2 eV the levels moved by 0.3% of the gap on average, the relaxation energies by 1.5% of their mean and the barriers by 5% of theirs. In narrower gaps those were 1.3%, 7% and 27%, the last mostly in a few cases. Cross-sections typically moved under twofold, but at worst by over 10⁵ (in Ge). By the later, fuller set of those repeats, about one in nine distances between the minima, and one in seven Huang–Rhys factors, moved by 10% or more. Searching 26 crossings in all coordinates changed their barriers by about 20% of their mean, and lowered 5 by over 0.1 eV. In a small cell, VASP's HSE06 repeated 172 sums of the two relaxation energies to 0.3% of their mean in the wider gaps, and to 0.5% in the narrower. In one more it ended in another electronic state, and was 55% higher. A barrier that rests on an extended curve is rough. Searching 61 defects again, with three times the random moves, found a lower state at 7 of their 183 stable charges (4%).", "definitions": "Q is the mass-weighted distance along the straight line from the higher charge's minimum (x = 0) to the lower's (x = 1). A charge's relaxation energy is its energy at the other's structure above its own minimum. Its phonon energy is from the cell's curvature along Q about that minimum, and its Huang–Rhys factor counts the phonons in its relaxation. A barrier on the curves is the least classical energy at which the two states meet, with the carrier at its band's edge. Tunnelling or a crossing off the line can make a real activation energy far lower, and a repulsive centre's field adds to it. Marcus's is (released − λ)²/4λ, for the mean relaxation energy λ, where the two are within twofold. A capture is inverted if it releases more than the final charge's relaxation energy. Light's energies are vertical ones, between the level and that band's edge. They're given where they lie in the gap and both charges keep the carrier on the defect, and don't show that it glows. A width is at half height, for a Gaussian. It takes one vibration along the line for all those in the cell, and so is narrower than they would give wherever soft and stiff ones both take part. A cross-section is for direct capture by many phonons alone, into one final structure, and is the coefficient over √(3kT/m), with the density-of-states mass. It leaves out capture through excited or hydrogen-like states, other vibrations, Auger capture and light, so a real one can be far larger. The carrier is taken to be in its band, though many oxides trap holes by themselves. A host's atom between the sites, with an empty site beside it, has sometimes just swung aside by about 1 Å, with its bonds whole. A small v is a vacancy.", "notes_with_values_in_HSE06_unless_they_name_another_method": ["In this host HSE06 traps a hole with no defect, about 0.35 eV from its band's edge. So a defect binds one only by as much as its level is deeper than that.", "Some of these results are doubtful; see the notes after them."], "band_gap_eV": {"HSE06": 5.62, "DD-r²SCAN": 6.33, "HISS": 6.49, "r²SCAN": 4.47}, "level_above_valence_band_eV": {"HSE06": 0.73, "DD-r²SCAN": 1.05, "HISS": 1.18, "r²SCAN": 0.05}, "distance_between_the_minima_u½Å": {"HSE06": 2.34, "DD-r²SCAN": 2.3, "HISS": 2.39, "r²SCAN": 1.83}, "longest_move_of_an_atom_Å": {"HSE06": 0.15, "DD-r²SCAN": 0.14, "HISS": 0.15, "r²SCAN": 0.11}, "part_of_each_relaxation_energy_from_ions_beyond_the_cell_eV": 0.29, "states": [{"charge": 1, "net_spin_μB": 1, "structure_in_HSE06": "One O lies between the sites, with 1 O at 1.31 Å, 1 Sc at 2.16 Å and 1 Zr at 2.30 Å. One Sc lies 0.37 Å from a 7-fold site of Hf, with 7 O at 2.03 to 2.18 Å. One Ga lies 0.47 Å from a 7-fold site of Hf, with 5 O at 1.88 to 2.14 Å. A 4-fold site of O is empty, 1.20 Å from the O, 2.51 Å from the Sc and 2.55 Å from the Ga.", "relaxation_is_a_rough_one_from_an_extended_curve_in": "HSE06, DD-r²SCAN and r²SCAN", "relaxation_energy_eV": {"HSE06": 1.15, "DD-r²SCAN": 1.21, "HISS": 1.4, "r²SCAN": 0.84}, "phonon_energy_meV": {"HSE06": 40, "DD-r²SCAN": 42, "HISS": 43, "r²SCAN": 33}, "Huang_Rhys_factor": {"HSE06": 25.0, "DD-r²SCAN": 26.0, "HISS": 29.0, "r²SCAN": 20.0}}, {"charge": 0, "net_spin_μB": 0, "structure_in_HSE06": "One O lies between the sites, with 1 O at 1.44 Å, 1 Sc at 2.06 Å and 1 Zr at 2.18 Å. One Sc lies on a 7-fold site of Hf, with 7 O at 2.06 to 2.20 Å. One Ga lies 0.45 Å from a 7-fold site of Hf, with 5 O at 1.88 to 2.13 Å. A 4-fold site of O is empty, 1.16 Å from the O, 2.42 Å from the Sc and 2.53 Å from the Ga.", "relaxation_energy_eV": {"HSE06": 1.4, "DD-r²SCAN": 1.44, "HISS": 1.55, "r²SCAN": 1.0}, "phonon_energy_meV": {"HSE06": 41, "DD-r²SCAN": 42, "HISS": 43, "r²SCAN": 42}, "Huang_Rhys_factor": {"HSE06": 30.0, "DD-r²SCAN": 31.0, "HISS": 33.0, "r²SCAN": 21.0}}], "electron_capture": {"reaction": "Ga_Hf–Sc_Hf(+1) + e⁻ → Ga_Hf–Sc_Hf(0)", "centre": "attractive", "energy_released_eV": {"HSE06": 4.88, "DD-r²SCAN": 5.28, "HISS": 5.32, "r²SCAN": 4.41}, "barrier_on_the_curves_eV": {"DD-r²SCAN": "over 2.5", "HISS": "over 2.5"}, "Marcus's_barrier_eV": {"HSE06": "over 2.5", "DD-r²SCAN": "over 2.5", "HISS": "over 2.5", "r²SCAN": "over 2.5"}, "emitted_light_eV": {"HSE06": 3.48, "DD-r²SCAN": 3.85, "HISS": 3.76, "r²SCAN": 3.42}, "its_width_at_0_K_eV": {"HSE06": 0.63, "DD-r²SCAN": 0.64, "HISS": 0.66, "r²SCAN": 0.59}, "doubts_on_the_cross_section": "In HSE06 the capture releases over three times its relaxation energy, where one vibration gives far too little, and other routes usually take over. The coupling along the line is very weak, as it is where symmetry forbids it, so other vibrations, or a band just past the edge, may carry the capture. An attractive centre often captures much faster through its hydrogen-like states.", "direct_multiphonon_cross_section_at_300_K_cm²": {"HSE06": "under 1e-24", "DD-r²SCAN": "under 1e-24", "HISS": "under 1e-24", "r²SCAN": "under 1e-24"}, "in_HSE06": {"coupling_eV_per_u½Å": 0.0026, "coupling_taken_at": "Ga_Hf–Sc_Hf(+1)", "Sommerfeld_factor_at_300_K": 9.2}}, "hole_capture": {"reaction": "Ga_Hf–Sc_Hf(0) + h⁺ → Ga_Hf–Sc_Hf(+1)", "centre": "neutral", "energy_released_eV": {"HSE06": 0.73, "DD-r²SCAN": 1.05, "HISS": 1.18, "r²SCAN": 0.05}, "barrier_rests_on_an_extended_curve_in": "HSE06, DD-r²SCAN and r²SCAN", "barrier_on_the_curves_eV": {"HSE06": 0.05, "DD-r²SCAN": 0.01, "HISS": 0.01}, "Marcus's_barrier_eV": {"HSE06": 0.06, "DD-r²SCAN": 0.01, "HISS": 0.01, "r²SCAN": 0.2}, "absorbed_light_that_frees_the_carrier_eV": {"HSE06": 2.14, "DD-r²SCAN": 2.48, "HISS": 2.73, "r²SCAN": 1.05}, "direct_multiphonon_cross_section_at_300_K_cm²": {"HSE06": 1.1e-15, "DD-r²SCAN": 4e-15, "HISS": 3.8e-15, "r²SCAN": 2.5e-18}, "its_range_among_the_hybrids_in_decades": 0.6, "in_HSE06": {"coupling_eV_per_u½Å": 0.018, "coupling_taken_at": "Ga_Hf–Sc_Hf(+1)", "Sommerfeld_factor_at_300_K": 1.0, "coefficient_at_300_K_cm³_per_s": 8.3e-09, "cross_section_cm²": {"150 K": 1.3e-15, "450 K": 1.1e-15}, "its_activation_energy_near_300_K_eV": 0.0}}, "agreement_between_methods": {"the_level_lies": {"in the gap's lower half": "HSE06, DD-r²SCAN, HISS and r²SCAN"}, "the_lower_barrier_on_the_curves_is": {"the hole's": "HSE06, DD-r²SCAN, HISS and r²SCAN"}, "the_electron's_capture_is": {"inverted": "HSE06, DD-r²SCAN, HISS and r²SCAN"}, "the_hole's_capture_is": {"not inverted": "HSE06, DD-r²SCAN, HISS and r²SCAN"}, "range_of_λ_among_the_hybrids_as_percent_of_its_mean": 15}, "atoms_in_HSE06": {"orbital_that_takes_the_carrier": "By Löwdin's projections at x = 0.5 and one k-point, which can make like atoms differ, it has 48% on O1 (mostly p) and 26% on O2 (mostly p), and 4% on the half of the atoms that is furthest from the defect.", "bonds_and_near_distances_that_change_most_Å_from_+1_to_0": ["Zr2–O2 2.454 → 2.278", "Hf1–O2 2.460 → 2.294", "O2–O1 1.306 → 1.442", "Zr1–O1 2.300 → 2.179", "O1–Sc1 2.158 → 2.061", "Zr1–O2 3.103 → 3.009"], "columns": "atom | place at x = 0, in Å from the defect's middle | move to x = 1, in Å | moments at x = 0 and 1, in μB | Bader charges likewise", "nearest_atoms": ["O1 | 0.02 -1.07 -0.77 | 0.00 0.04 -0.05 | 0.51 0.00 | -0.37 -0.72", "Sc1 | 1.56 -0.77 0.72 | -0.09 -0.06 -0.08 | 0.00 0.00 | 2.14 2.16", "Ga1 | -1.31 1.76 0.83 | 0.00 -0.02 -0.01 | 0.00 0.00 | 2.01 2.00", "O2 | 0.37 -2.26 -0.35 | -0.06 -0.13 -0.06 | 0.34 0.00 | -0.48 -0.76", "O3 | -0.79 2.52 2.47 | 0.00 0.01 -0.01 | 0.00 0.00 | -1.36 -1.36", "O4 | -2.22 3.10 -0.15 | 0.00 0.00 0.00 | 0.00 0.00 | -1.35 -1.36", "O5 | -2.65 0.55 1.63 | -0.02 0.01 0.01 | 0.00 0.00 | -1.36 -1.36", "O6 | 0.32 2.31 -0.21 | 0.00 -0.01 0.00 | 0.00 0.00 | -1.37 -1.38", "O7 | 2.66 0.50 1.84 | -0.04 -0.02 -0.04 | 0.00 0.00 | -1.37 -1.38", "O8 | 1.89 -1.89 2.41 | -0.02 -0.01 -0.03 | 0.00 0.00 | -1.36 -1.36", "O9 | 2.38 0.50 -0.75 | 0.01 0.01 -0.01 | 0.01 0.00 | -1.39 -1.39", "O10 | -0.06 0.22 1.65 | -0.03 0.00 0.03 | 0.01 0.00 | -1.36 -1.37", "O11 | 3.06 -1.93 -0.23 | 0.00 -0.01 -0.02 | 0.01 0.00 | -1.37 -1.37", "Zr1 | -1.81 -1.00 -2.16 | 0.06 0.01 0.06 | 0.00 0.00 | 2.71 2.73", "O12 | -2.25 -2.01 -0.34 | -0.05 -0.01 0.03 | 0.02 0.00 | -1.36 -1.36", "Zr2 | 1.01 -3.69 -2.23 | -0.02 0.06 0.06 | 0.02 0.00 | 2.72 2.73", "O13 | -0.74 -2.53 2.14 | -0.03 -0.02 0.07 | 0.03 0.00 | -1.36 -1.37", "Hf1 | -1.46 -3.66 0.52 | 0.05 0.05 -0.01 | 0.01 0.00 | 2.76 2.77"]}, "curves_in_HSE06": {"columns": "x | Q in u½Å | the cell's energy in eV above its own minimum, of Ga_Hf–Sc_Hf(+1) | of Ga_Hf–Sc_Hf(0). Brackets mark a point that the curve leaves out, as one charge's electrons are changing their state there or before it, and a dash one that wasn't obtained.", "points": ["-1.47 | -3.43 | 2.609 | 6.882", "-1.10 | -2.56 | 1.410 | 4.948", "-0.73 | -1.71 | 0.612 | 3.375", "-0.38 | -0.88 | 0.155 | 2.120", "0.00 | 0.00 | 0.000 | 1.118", "0.25 | 0.58 | 0.064 | 0.628", "0.50 | 1.17 | 0.242 | 0.279", "0.75 | 1.75 | 0.506 | 0.070", "1.00 | 2.34 | (0.773) | 0.000", "1.35 | 3.16 | (0.959) | 0.140", "1.73 | 4.05 | – | 0.600", "2.12 | 4.95 | – | 1.398", "2.53 | 5.91 | – | 2.590"]}, "host_crystal": {"primitive_cell_Å": ["0.0000 5.0511 0.0000", "-0.0077 0.0000 5.0781", "5.2654 0.0000 -0.0080"], "supercell_matrix": [[-2, 1, -1], [1, -2, -1], [-1, -2, 1]], "nearest_image_Å": 12.5, "means_over_directions_in_r²SCAN": {"optical_permittivity": 4.88, "static_permittivity": 23.6, "mean_longitudinal_optical_phonon_meV": 83}, "masses_of_one_band_and_valley_in_HSE06": {"electron": {"density_of_states": 1.8, "harmonic_mean": 1.8}, "hole": {"density_of_states": 2.5, "harmonic_mean": 1.7}}}, "notes_on_the_results": {"notes_with_values_in_HSE06_unless_they_name_another_method": ["This Ga_Hf–Sc_Hf(0) lies 0.39 eV above the lowest that was found at that charge, and so is metastable. The level between the two charges' lowest states is at 0.35 eV from the valence band's edge.", "With no defect, this host traps two holes in HSE06 as an O–O bond, and this level is little deeper than that, if at all. "]}, "run_times": ["HSE06 relaxation and search for lower electronic states in our DFT code, 3 runs (144 atoms): 30 to 45 s each on one H100.", "HSE06 in our DFT code: both charges' relaxations, the points of both curves, and the searches for lower electronic states (144 atoms): 235 s on one H100.", "HSE06 relaxation of the perfect supercell, and band edges in the primitive cell, in our DFT code (144 atoms): 24 s on one H200.", "HSE06 electron–phonon couplings with the band edges in our DFT code (144 atoms): 149 s on one H100.", "DD-r²SCAN in our DFT code: both charges' relaxations, the points of both curves, and the searches for lower electronic states (144 atoms): 271 s on one H100.", "DD-r²SCAN relaxation of the perfect supercell, and band edges in the primitive cell, in our DFT code (144 atoms): 24 s on one H200.", "HISS in our DFT code: both charges' relaxations, the points of both curves, and the searches for lower electronic states (144 atoms): 318 s on one H100.", "HISS relaxation of the perfect supercell, and band edges in the primitive cell, in our DFT code (144 atoms): 34 s on one H200.", "r²SCAN in our DFT code: both charges' relaxations, the points of both curves, and the searches for lower electronic states (144 atoms): 818 s on 32 vCPUs (Intel Xeon 6975P-C).", "r²SCAN relaxation of the perfect supercell, and band edges in the primitive cell, in our DFT code (144 atoms): 17 s on 32 vCPUs (AMD EPYC)."]}